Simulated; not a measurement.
{"material": "amorphous SiO₂/largely crystalline HfO₂ with an oxide layer of 50% Dy and 50% La, at 3.6×10¹⁴ cations/cm²", "family": "thinner and thicker dipole layers between amorphous silica and largely crystalline hafnia", "design": {"dopant": "La", "codopant": "Dy", "share": 50, "cations": 4}, "added_cations_1e14_per_cm2": {"Dy": 1.81, "La": 1.81}, "method": "Learned potentials made this structure. NEP89 quenched the two films, and PET-MAD relaxed them, and then, with every mass set to 25 u, melted the middle of the stack at 5000 K, held it at 3200 K for 4.5 ps, cooled it to 1400 K in 9 ps and then to 100 K, and relaxed it. r²SCAN in our DFT code at 500 eV (PAW, Γ point, dipole correction) then relaxed it for up to 12 steps, towards 0.12 eV/Å. Atoms tagged 0 stayed where the potentials put them, and those tagged 2 moved as one body. The undoped stacks' and crystalline oxides' values were calculated beforehand in our DFT code, with the same PAW files. A threshold shift is the vacuum step of a blank, which is the same stack with a layer of HfO₂, less this stack's. The learned potential is poor for open 4f shells, so it melted Y in place of Dy, and only the DFT relaxation tells the two apart. There Dy is trivalent, with its 4f electrons held in the core, so their levels are left out of the gap. The blank's layer has as many cations as this one. What HSE06 adds to the blank is taken from a blank with eight. No cell was tested for whether bonds still join the silica to the hafnia.", "check_against_measurements": "At this dose the method failed its check. With La, Al and Y, mean shifts from the blank were 0.165 V off, where predicting no shift gives 0.166, though the three came out in the measured order. From the stack with no layer, which wasn't the check's zero, they were 0.05 V off. The measured values were interpolated or scaled from other doses, and the other elements and quantities are unchecked at this one. Measured with Dy alone, in other stacks: about −0.25 V from a 1 nm cap, of which an unknown share reached the interface (Van Elshocht et al., Journal of Vacuum Science and Technology B 27, 209, 2009). Measured with La alone, in other stacks: −55 mV for each 10¹⁴/cm² (Suarez-Segovia et al., IEEE Electron Device Letters), and −0.35 V from a cap of unknown dose (Sato et al., VLSI Symposium 2008).", "limits": "There is no silicon channel, gate metal or fixed charge, and the layer was put at the interface by hand. The potentials have no explicit long-range electrostatics. PET-MAD's energies favour large dipoles more than r²SCAN's do, so it probably exaggerates differences between layers. The slab's free faces can set its gap. The melt's height is fixed by an assumed volume for each oxide, which the added thickness mostly repeats.", "note": "This is one small glass. Its step scatters from glass to glass by 0.6 to 1.2 V, depending on the layer, so only the mean of many is a prediction. A state's shares are as our DFT code divides it among the atoms, and another division would give other shares.", "caution": "Some of these results are doubtful; see the notes after them.", "zero_of_the_shifts": "The blank only adds HfO₂ to HfO₂, which should shift nothing, yet its vacuum step lies 0.21 ± 0.05 V from that of the stack with no layer, for an unknown cause. So the zero of these shifts is unsure by about that much, and those from the blank were mostly more negative than the measured ones.", "threshold_shift_of_all_cells_V": {"mean": -0.312, "standard_error": 0.072, "cells": 128, "mean_from_the_stack_with_no_layer": -0.099}, "r2SCAN": {"vacuum_step_hafnia_less_silica_eV": -1.119, "slab_gap_eV": 4.427, "highest_filled_state_shares": {"Si": 0.0, "O": 0.95, "Hf": 0.05, "Dy": 0.0, "La": 0.0}, "lowest_empty_state_shares": {"Si": 0.0, "O": 0.4, "Hf": 0.57, "Dy": 0.01, "La": 0.02}, "threshold_shift_V": -0.283, "largest_force_left_eV_per_angstrom": 0.097, "dopants": {"Dy": {"effective_coordination_number": 5.03, "oxygen_bond_angstrom": 2.231, "share_of_its_oxygens_on_Si": 0.55, "share_of_its_oxygens_on_Hf": 0.45}, "La": {"effective_coordination_number": 4.44, "oxygen_bond_angstrom": 2.378, "share_of_its_oxygens_on_Si": 0.55, "share_of_its_oxygens_on_Hf": 0.45}}, "Si_O_Si_bridges": 44, "oxygens_on_one_Si": 8, "O_O_bonds": 0}, "structure_from_the_learned_potentials": {"cell_angstrom": [10.5, 10.5, 28.0], "elements": "Si O O Si Si Si Si O O Si Si O Si O O O O O O Si O O Si O O O O Si O Si O Si O O O O O O Si O O O Si O Si O Si Si O Si O Si Si O O Si O O O O O O O Si O Si O O O O O O O O O Hf Hf Hf O O O Hf O Hf O Hf O Hf Hf Hf O O O Hf O O Hf Hf O O Hf Hf O O O Hf O O Hf O O Hf O O O O O Hf Hf O O Hf O O Hf O O Hf Hf O O O O O O O O O O O Hf O O O O O Dy Dy O La O O O La", "tags": "0001100000110101011101100110010111110111010011111000110111100100101010101212122222122221221121121121212111221112112121221122122221112112112111221111111111", "positions_angstrom": [[0.76, 0.581, 5.899], [4.452, 4.374, 8.065], [8.65, 3.185, 6.788], [2.078, 4.005, 11.832], [10.011, 5.046, 10.376], [4.683, 7.5, 6.598], [5.706, 1.906, 5.991], [0.191, 9.733, 6.605], [2.17, 0.05, 5.246], [8.631, 1.666, 6.198], [6.161, 6.988, 10.524], [4.563, 6.963, 10.27], [9.533, 9.768, 7.748], [0.927, 4.519, 10.857], [4.379, 6.017, 5.985], [7.859, 2.32, 12.421], [1.183, 1.844, 6.824], [1.725, 0.417, 10.891], [8.927, 4.592, 11.485], [8.242, 0.751, 12.141], [5.341, 3.475, 5.726], [5.809, 10.147, 9.208], [6.614, 5.949, 13.333], [3.704, 10.429, 7.501], [3.813, 7.754, 7.954], [4.219, 9.742, 11.181], [10.218, 6.668, 10.347], [9.352, 4.511, 7.391], [2.787, 3.875, 6.088], [1.501, 6.446, 13.719], [4.206, 8.718, 5.608], [8.588, 3.714, 12.78], [10.39, 10.015, 9.09], [7.236, 4.385, 13.506], [9.719, 3.641, 13.906], [6.704, 0.396, 11.626], [7.197, 1.58, 5.448], [6.565, 8.443, 11.095], [3.207, 4.329, 9.183], [6.497, 5.975, 11.711], [8.646, 0.603, 7.441], [3.402, 4.018, 10.807], [1.56, 3.396, 7.035], [2.054, 3.38, 8.58], [3.255, 7.217, 9.346], [1.631, 2.642, 12.507], [0.821, 7.697, 10.98], [3.334, 0.653, 11.129], [2.034, 8.092, 9.956], [7.62, 7.162, 7.747], [9.89, 1.242, 5.205], [4.726, 0.668, 8.531], [5.802, 9.817, 10.801], [3.882, 1.392, 12.428], [8.622, 8.436, 7.744], [0.204, 10.407, 10.618], [7.072, 6.711, 9.215], [3.9, 1.367, 9.736], [7.757, 6.837, 14.03], [9.582, 4.357, 8.988], [0.354, 4.46, 6.756], [0.012, 9.019, 11.44], [4.675, 0.869, 5.271], [4.265, 4.461, 6.44], [9.467, 0.859, 11.073], [3.661, 10.243, 5.876], [2.553, 5.8, 9.091], [8.454, 5.859, 7.162], [2.112, 4.982, 13.207], [5.608, 1.663, 7.608], [5.152, 5.982, 13.969], [6.298, 7.531, 6.86], [4.433, 3.809, 16.982], [6.544, 1.532, 22.792], [0.581, 9.441, 16.019], [5.106, 1.531, 21.267], [0.859, 5.302, 17.441], [10.361, 5.026, 21.262], [6.218, 10.28, 20.98], [8.988, 5.025, 22.731], [3.692, 6.786, 20.787], [10.356, 1.53, 21.264], [6.823, 5.047, 16.111], [5.103, 8.532, 21.272], [3.69, 10.284, 20.784], [7.691, 10.279, 22.365], [8.95, 3.27, 20.779], [3.632, 6.541, 18.728], [7.694, 6.778, 22.365], [7.694, 3.275, 22.363], [1.939, 9.614, 18.223], [3.91, 3.424, 14.411], [3.732, 8.536, 22.744], [3.994, 5.17, 15.383], [2.357, 4.838, 18.771], [8.944, 6.78, 20.78], [2.235, 8.478, 16.346], [3.787, 10.492, 18.469], [1.292, 8.531, 22.792], [10.255, 5.016, 19.163], [2.441, 6.78, 22.369], [7.099, 0.702, 16.574], [6.227, 3.279, 20.971], [0.036, 6.502, 14.361], [5.821, 10.341, 17.829], [3.469, 3.141, 18.633], [0.977, 3.278, 20.972], [6.549, 5.026, 22.792], [9.179, 3.232, 18.615], [3.88, 9.52, 16.501], [6.373, 1.653, 15.081], [2.443, 3.278, 22.366], [8.993, 0.13, 16.822], [10.232, 1.518, 19.046], [0.97, 6.78, 20.979], [4.494, 6.701, 16.862], [0.968, 10.281, 20.978], [8.744, 6.791, 18.703], [2.439, 10.282, 22.368], [8.984, 8.53, 22.735], [7.829, 4.911, 18.782], [5.702, 8.439, 17.04], [3.734, 1.531, 22.741], [3.699, 3.277, 20.783], [6.32, 4.18, 17.698], [6.219, 6.781, 20.981], [1.297, 5.028, 22.792], [10.355, 8.531, 21.264], [5.11, 5.028, 21.268], [1.923, 7.049, 17.685], [9.706, 6.502, 16.951], [9.949, 8.515, 19.048], [8.94, 10.281, 20.778], [4.982, 5.027, 19.151], [4.79, 1.694, 19.192], [6.544, 8.53, 22.795], [7.144, 7.621, 18.079], [2.614, 1.614, 17.797], [1.291, 1.534, 22.793], [10.057, 3.762, 16.854], [10.495, 10.174, 18.088], [2.034, 4.65, 15.927], [3.738, 5.029, 22.737], [8.984, 1.525, 22.738], [8.68, 10.444, 13.424], [2.586, 7.049, 14.806], [8.861, 5.196, 15.298], [5.512, 2.419, 13.362], [6.901, 9.272, 15.697], [1.64, 2.76, 14.668], [1.563, 7.244, 12.324], [7.471, 2.49, 17.753], [4.514, 8.418, 18.986], [9.043, 8.766, 14.821]]}, "structure_after_r2SCAN": {"cell_angstrom": [10.5, 10.5, 28.0], "elements": "Si O O Si Si Si Si O O Si Si O Si O O O O O O Si O O Si O O O O Si O Si O Si O O O O O O Si O O O Si O Si O Si Si O Si O Si Si O O Si O O O O O O O Si O Si O O O O O O O O O Hf Hf Hf O O O Hf O Hf O Hf O Hf Hf Hf O O O Hf O O Hf Hf O O Hf Hf O O O Hf O O Hf O O Hf O O O O O Hf Hf O O Hf O O Hf O O Hf Hf O O O O O O O O O O O Hf O O O O O Dy Dy O La O O O La", "tags": "0001100000110101011101100110010111110111010011111000110111100100101010101212122222122221221121121121212111221112112121221122122221112112112111221111111111", "positions_angstrom": [[0.76, 0.581, 5.899], [4.452, 4.374, 8.065], [8.65, 3.185, 6.788], [2.092, 3.94, 11.826], [10.026, 5.011, 10.386], [4.683, 7.5, 6.598], [5.706, 1.906, 5.991], [0.191, 9.733, 6.605], [2.17, 0.05, 5.246], [8.631, 1.666, 6.198], [6.186, 6.967, 10.524], [4.59, 6.938, 10.267], [9.533, 9.768, 7.748], [0.924, 4.437, 10.865], [4.379, 6.017, 5.985], [7.902, 2.255, 12.448], [1.183, 1.844, 6.824], [1.776, 0.367, 10.878], [8.93, 4.549, 11.483], [8.29, 0.699, 12.127], [5.341, 3.475, 5.726], [5.817, 10.132, 9.171], [6.625, 5.886, 13.341], [3.704, 10.429, 7.501], [3.813, 7.754, 7.954], [4.272, 9.722, 11.165], [10.26, 6.627, 10.372], [9.352, 4.511, 7.391], [2.787, 3.875, 6.088], [1.526, 6.375, 13.704], [4.206, 8.718, 5.608], [8.6, 3.666, 12.774], [10.388, 9.997, 9.093], [7.238, 4.319, 13.484], [9.726, 3.595, 13.908], [6.773, 0.377, 11.553], [7.197, 1.58, 5.448], [6.606, 8.428, 11.057], [3.214, 4.317, 9.186], [6.528, 5.968, 11.72], [8.646, 0.603, 7.441], [3.409, 3.984, 10.8], [1.56, 3.396, 7.035], [2.054, 3.38, 8.58], [3.28, 7.202, 9.349], [1.66, 2.565, 12.487], [0.869, 7.659, 10.987], [3.377, 0.622, 11.134], [2.065, 8.081, 9.958], [7.62, 7.162, 7.747], [9.89, 1.242, 5.205], [4.726, 0.668, 8.531], [5.846, 9.8, 10.761], [3.931, 1.347, 12.434], [8.622, 8.436, 7.744], [0.25, 10.372, 10.616], [7.085, 6.688, 9.208], [3.921, 1.36, 9.745], [7.774, 6.746, 14.068], [9.582, 4.357, 8.988], [0.354, 4.46, 6.756], [0.06, 8.984, 11.436], [4.675, 0.869, 5.271], [4.265, 4.461, 6.44], [9.543, 0.843, 11.101], [3.661, 10.243, 5.876], [2.564, 5.79, 9.109], [8.454, 5.859, 7.162], [2.132, 4.912, 13.195], [5.608, 1.663, 7.608], [5.167, 5.921, 13.978], [6.298, 7.531, 6.86], [4.438, 3.698, 16.988], [6.545, 1.39, 22.796], [0.631, 9.337, 16.014], [5.107, 1.389, 21.27], [0.893, 5.186, 17.465], [10.362, 4.884, 21.266], [6.219, 10.138, 20.983], [8.99, 4.883, 22.734], [3.693, 6.644, 20.79], [10.357, 1.388, 21.267], [6.832, 4.896, 16.105], [5.104, 8.39, 21.275], [3.691, 10.142, 20.787], [7.692, 10.137, 22.368], [8.951, 3.129, 20.782], [3.666, 6.404, 18.734], [7.695, 6.636, 22.368], [7.696, 3.134, 22.366], [1.973, 9.48, 18.231], [3.961, 3.347, 14.417], [3.734, 8.394, 22.748], [4.02, 5.073, 15.392], [2.38, 4.704, 18.784], [8.945, 6.639, 20.783], [2.263, 8.361, 16.361], [3.822, 10.352, 18.476], [1.293, 8.389, 22.795], [10.272, 4.891, 19.17], [2.442, 6.639, 22.372], [7.136, 0.568, 16.591], [6.228, 3.137, 20.974], [0.049, 6.423, 14.315], [5.856, 10.214, 17.838], [3.481, 3.003, 18.629], [0.979, 3.136, 20.975], [6.551, 4.885, 22.795], [9.204, 3.106, 18.612], [3.916, 9.386, 16.509], [6.393, 1.532, 15.11], [2.444, 3.136, 22.369], [9.03, -0.019, 16.82], [10.248, 1.387, 19.042], [0.971, 6.638, 20.982], [4.533, 6.576, 16.875], [0.969, 10.14, 20.981], [8.772, 6.667, 18.709], [2.44, 10.14, 22.372], [8.986, 8.389, 22.738], [7.851, 4.783, 18.748], [5.738, 8.313, 17.042], [3.735, 1.389, 22.744], [3.7, 3.135, 20.786], [6.342, 4.024, 17.692], [6.22, 6.64, 20.984], [1.298, 4.886, 22.795], [10.356, 8.389, 21.268], [5.111, 4.886, 21.271], [1.962, 6.922, 17.696], [9.746, 6.395, 16.953], [9.979, 8.381, 19.045], [8.942, 10.139, 20.781], [5.01, 4.886, 19.152], [4.806, 1.564, 19.187], [6.546, 8.388, 22.798], [7.182, 7.502, 18.084], [2.629, 1.484, 17.785], [1.293, 1.392, 22.796], [10.097, 3.644, 16.859], [10.533, 10.047, 18.098], [2.054, 4.576, 15.928], [3.739, 4.888, 22.74], [8.985, 1.383, 22.74], [8.692, 10.353, 13.397], [2.601, 6.951, 14.811], [8.88, 5.113, 15.32], [5.561, 2.347, 13.395], [6.934, 9.152, 15.708], [1.629, 2.685, 14.664], [1.625, 7.189, 12.316], [7.509, 2.343, 17.76], [4.548, 8.284, 18.995], [9.08, 8.675, 14.818]]}, "notes_on_the_results": {"known_limit": "Where our DFT code holds a lanthanide's 4f shell in the core, it uses pslibrary's PAW files with an added f projector. That projector was set by agreement with VASP, so a repeat in VASP isn't wholly independent. "}, "run_times": ["melt and quench of 2 cells with the learned potential PET-MAD, 64 runs (154 atoms): 1,974 to 5,751 s each on 4 vCPUs (AMD EPYC, Intel Xeon).", "r²SCAN relaxation in our DFT code, 128 runs (154 atoms): 101 to 719 s each on 16 vCPUs (AMD EPYC, Intel Xeon).", "HSE06 single point in our DFT code, 4 runs (154 atoms): 476 to 935 s each on 16 vCPUs (AMD EPYC, Intel Xeon)."]}